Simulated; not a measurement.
{"formula": "Cs2GaNpCl6", "space_group": "Fm-3m", "property": "refractive index and optical absorption", "method": {"name": "r²SCAN+rVV10 by independent particles, moved to HSE06's gap, without excitons, local fields, phonons or spin–orbit coupling", "program": "dft", "known_error": "We have no test on magnets, and in our tests on 54 other crystals with direct gaps over 1.2 eV, it missed the refractive index measured below the gap by 3% on average."}, "notes": ["In a magnet one shift for all transitions is crude, and those within an ion's own shell, which colour many such crystals, are missing. Its magnetic order, with its orbitals, has less symmetry than the given structure, and so adds to any difference between polarisations. Domains, or warmth, would average that part out. With Np, spin–orbit coupling could lower the edge by anything from almost nothing to about 1.2 eV, and no value from this spectrum is corrected for that. If p, d or f levels of Np form a band edge, spin–orbit coupling mixes them, which can brighten a weak or forbidden transition, though not one that parity forbids, and can shrink the spread between polarisations. r²SCAN+rVV10 misplaces the f levels of Np, so the transitions from or to them are unreliable.", "Spin–orbit coupling, which is left out, splits a partly filled f shell, and may change the gap and this spectrum markedly.", "The onsets share the error of HSE06's gap. We have no test on such magnets, and in our tests on four magnetic dioxides of actinides HSE06 missed the measured gap by 0.3 eV on average.", "The remaining notes are on the crystal's structure and ground state.", "A partly filled 5f shell has several states in r²SCAN, and a calculation can end in one that is up to 0.1 eV per atom above the lowest, with another gap and another ranking of the magnetic orders.", "The ground state's moments on neptunium are the spins alone, without the orbital moments that spin–orbit coupling brings. The real moments on neptunium, and their order, may be quite different, or they may vanish.", "r²SCAN puts the filled 5f levels of neptunium too high and the empty ones too low, so the real gap may be much wider than r²SCAN's, as it was by 1.5 to 2 eV in our tests of three dioxides.", "With spin–orbit coupling a gap in r²SCAN+rVV10 is usually too narrow, so it needn't be nearer the real one than the gap without.", "r²SCAN+rVV10 can choose the wrong magnetic order, or give one to a crystal that really has none."], "caution": "Some of these results are doubtful; see the notes after them.", "values": {"refractive_index_at_long_wavelengths": 1.75, "electronic_permittivity": 3.05, "refractive_index_at_589_nm": 1.78, "abbe_number": 27, "onset_of_direct_absorption_at_1_per_μm_eV": 3.63, "onset_above_band_gap_eV": 0.2, "onset_of_direct_absorption_at_10_per_μm_eV": 4.54, "direct_absorption_at_589_nm_per_μm": 0, "efficiency_of_an_ideal_solar_cell_0.5_μm_thick_by_direct_absorption_percent": 0.4}, "structure": {"cell": {"a": 11.128}, "sites": [["Cs", "8c", 0.25, 0.25, 0.25], ["Ga", "4a", 0, 0, 0], ["Np", "4b", 0.5, 0.5, 0.5], ["Cl", "24e", 0.2561, 0, 0]], "relaxed_in": "r²SCAN+rVV10", "starting_structure": "a calculated one from the Alexandria database"}, "ground_state": {"method": "r²SCAN+rVV10", "program": "dft", "energy_above_hull_meV_per_atom": 110, "magnetic_order": "antiferromagnetic", "kind_of_order_is_decided_in_this_method": false}, "notes_on_the_results": {"notes": ["Every transition is moved up by 1.62 eV, which makes the least direct gap 3.50 eV, as in HSE06. The band gap in HSE06 is 3.44 eV, and without phonons nothing is absorbed between the two.", "The transition across r²SCAN+rVV10's least direct gap is forbidden or nearly so: its Kane energy 2|p|²/m is under 0.01 eV. No transition at that point up to 3.0 eV higher has a mean Kane energy of 1 eV.", "Some polarisation reaches 1 per μm at 3.61 eV, but from 3.70 to 4.28 eV none does, and only at 4.34 eV do they all. In between, the strongest absorption falls back to 0.00 per μm, at 4.08 eV.", "Up to 10 eV, the mean ε₂, smoothed by 0.1 eV, has peaks of 1.4 at 5.0 eV, 1.3 at 5.8 eV, 2.2 at 6.9 eV and 4.3 at 8.5 eV.", "The order of its spins splits polarisations that the given structure makes alike, so the spread of the onsets is unsure, and the birefringence may owe something to that order.", "A weaker band lies below the main absorption, and the onset at 1 per μm may be either's.", "The remaining notes are on the crystal's structure and ground state.", "In its magnetic order, a distortion strains the crystal by up to 0.6% and shifts atoms by up to 0.06 Å, which is averaged out in the structure that is given.", "Its orders lie further apart than couplings of spins could put them, mostly by their fillings of the 5f orbitals, so the order is in doubt."]}, "run_times": {"this_property": ["HSE06 single point with band energies (20 atoms, 16 k-points, bands at 2 k-points, spin-polarised): 11 min on 16 vCPUs (Intel Xeon).", "HSE06 single point with band energies (20 atoms, 16 k-points, bands at 2 k-points, spin-polarised): 4.0 min on 32 vCPUs (Intel Xeon).", "PBEsol+U single point, 3 runs (20 atoms, 4 k-points, spin-polarised): 17 to 76 s each on 4 vCPUs (Intel Xeon), summing to 2.0 min.", "PBEsol+U search for the lowest filling of the orbitals (20 atoms, 4 k-points, spin-polarised, light settings): 78 s on 4 vCPUs (Intel Xeon).", "r²SCAN+rVV10 single point with independent-particle optics (20 atoms, 16 k-points, 142 empty bands, k·p interpolation between the k-points, spin-polarised): 8.7 min on 16 vCPUs (Intel Xeon).", "r²SCAN+rVV10 single point with independent-particle optics (20 atoms, 16 k-points, 1 k-point for the optics, 64 empty bands, spin-polarised): 3.7 min on 4 vCPUs (Intel Xeon).", "Together these used 7.8 vCPU-hours."]}}